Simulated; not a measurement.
{"material": "Cu(111) on NiGe(210) (MnP structure)", "family": "metal films on silicides and a germanide", "design": {"metal": "Cu(111)", "substrate": "NiGe(210)"}, "interface": "Cu(111) on NiGe(210) (MnP structure)", "metal_structure": "fcc", "model": "A clean film on a clean face, at 0 K. It is strained to a common cell with at least six of its atoms to a layer, and never to a smaller one or a multiple of that, even where the two lattices match, so it usually meets the face at many different sites. The work of adhesion is the work to part them, or twice the metal's surface energy if that is less. The contact angle follows from it by the Young–Dupré equation.", "method": "r²SCAN+rVV10 with PAW at 450 eV, in the DFT code. The learned potential PET-MAD searched for the face's reconstruction and the film's placing, and DFT relaxed the lowest that it found, with the ceramic's lower half held and the film's outer layers rigid. There is no dipole correction. Each material's crystal and surface energy, and an insulator's band edges, were calculated once beforehand, and aren't among this design's timed runs.", "check_against_measurements": {"summary": "No measurement of wetting was found for these crystals, so the values are unchecked. On insulating oxides and halides, the same method's changes were 0.73 J/m² off, against 0.84 for predicting none.", "properties": {}}, "work_of_adhesion_J_per_m2": 2.53, "work_to_part_J_per_m2": 2.53, "work_to_part_before_sides_relax_J_per_m2": 3.09, "work_to_part_by_PET_MAD_J_per_m2": 2.02, "contact_angle_degrees": 69, "metal_surface_energy_J_per_m2": 1.85, "ceramic_surface_energy_mean_of_both_faces_J_per_m2": 1.72, "first_layer_above_highest_ceramic_atom_angstrom": 1.63, "first_layer_to_nearest_ceramic_atom": {"Cu–Ge": {"least_angstrom": 2.32, "mean_angstrom": 2.6}, "Cu–Ni": {"least_angstrom": 2.36, "mean_angstrom": 2.7}}, "in_the_top_angstrom_of_a_cell_of_the_bare_face": "2 Ge and 2 Ni", "area_angstrom2": 100.3, "film_principal_strains": [0.0323, -0.0685], "angle_as_laid_between_film_shortest_in_plane_bond_and_face_shortest_repeat_degrees": 10.6, "k_mesh": [3, 2, 1], "crystals": ["NiGe is indexed in Pnma, with a = 5.301 Å, b = 3.433 Å, c = 5.782 Å, as DFT relaxed it. It started from the Crystallography Open Database's entry 9008935, which PET-MAD relaxed first."], "structure_relaxed_by_PET_MAD": {"cell_angstrom": [[-8.674, 0.0, 0.0], [0.0, -11.564, 0.0], [0.0, 0.0, 26.732]], "elements": ["Ge", "Ge", "Ge", "Ge", "Ni", "Ni", "Ni", "Ni", "Ni", "Ni", "Ni", "Ni", "Ge", "Ge", "Ge", "Ge", "Ge", "Ge", "Ge", "Ge", "Ni", "Ni", "Ni", "Ni", "Ni", "Ni", "Ni", "Ni", "Ge", "Ge", "Ge", "Ge", "Ge", "Ge", "Ge", "Ge", "Ni", "Ni", "Ni", "Ni", "Ni", "Ni", "Ni", "Ni", "Ge", "Ge", "Ge", "Ge", "Ge", "Ge", "Ge", "Ge", "Ni", "Ni", "Ni", "Ni", "Ni", "Ni", "Ni", "Ni", "Ge", "Ge", "Ge", "Ge", "Cu", "Cu", "Cu", "Cu", "Cu", "Cu", "Cu", "Cu", "Cu", "Cu", "Cu", "Cu", "Cu", "Cu", "Cu", "Cu", "Cu", "Cu", "Cu", "Cu", "Cu", "Cu", "Cu", "Cu", "Cu", "Cu", "Cu", "Cu", "Cu", "Cu", "Cu", "Cu", "Cu", "Cu", "Cu", "Cu", "Cu", "Cu", "Cu", "Cu", "Cu", "Cu", "Cu", "Cu", "Cu", "Cu", "Cu", "Cu", "Cu", "Cu", "Cu", "Cu", "Cu", "Cu", "Cu", "Cu", "Cu", "Cu", "Cu", "Cu", "Cu", "Cu", "Cu", "Cu", "Cu", "Cu", "Cu", "Cu", "Cu", "Cu", "Cu", "Cu", "Cu", "Cu", "Cu", "Cu"], "positions_angstrom": [[-2.735, -3.651, 5.501], [-2.735, -9.433, 5.501], [-7.071, -5.02, 5.5], [-7.071, -10.802, 5.5], [-4.778, -4.73, 5.89], [-4.778, -10.512, 5.89], [-0.441, -3.944, 5.889], [-0.441, -9.725, 5.889], [-6.066, -0.947, 6.836], [-6.066, -6.729, 6.836], [-1.729, -1.944, 6.836], [-1.729, -7.726, 6.836], [-8.047, -2.131, 6.747], [-8.047, -7.913, 6.747], [-3.71, -0.76, 6.747], [-3.71, -6.542, 6.747], [-5.585, -3.284, 7.448], [-5.585, -9.066, 7.448], [-1.247, -5.39, 7.448], [-1.247, -11.172, 7.448], [-7.528, -4.659, 7.849], [-7.528, -10.441, 7.849], [-3.192, -4.014, 7.849], [-3.192, -9.796, 7.849], [-0.14, -1.108, 8.862], [-0.14, -6.89, 8.862], [-4.478, -1.783, 8.862], [-4.478, -7.564, 8.862], [-2.131, -2.394, 9.092], [-2.131, -8.176, 9.092], [-6.468, -0.497, 9.092], [-6.468, -6.279, 9.092], [-8.211, -3.352, 9.64], [-8.204, -9.104, 9.592], [-3.872, -5.33, 9.614], [-3.868, -11.125, 9.58], [-1.507, -4.67, 9.809], [-1.515, -10.434, 9.787], [-5.854, -4.005, 9.814], [-5.839, -9.776, 9.768], [-2.84, -1.144, 10.9], [-2.807, -6.924, 10.92], [-7.172, -1.75, 10.932], [-7.173, -7.517, 10.949], [-4.831, -2.468, 11.241], [-4.813, -8.235, 11.198], [-0.498, -0.415, 11.197], [-0.47, -6.184, 11.232], [-2.278, -3.528, 11.863], [-2.272, -9.285, 11.875], [-6.586, -5.163, 11.877], [-6.621, -10.938, 11.774], [-4.271, -4.708, 11.925], [-4.288, -10.48, 11.844], [-8.596, -3.942, 11.995], [-8.616, -9.748, 11.871], [-5.592, -1.046, 12.931], [-5.446, -6.852, 12.958], [-1.305, -1.748, 12.907], [-1.084, -7.622, 12.947], [-7.633, -2.19, 13.213], [-7.39, -8.296, 13.171], [-3.287, -0.538, 13.121], [-3.075, -6.284, 13.14], [-10.274, -6.25, 15.032], [-8.092, -5.772, 13.951], [-14.512, -5.116, 14.928], [-12.181, -4.464, 14.85], [-10.94, -8.764, 14.953], [-8.636, -8.083, 15.172], [-6.303, -7.488, 15.153], [-12.681, -6.97, 15.169], [-11.004, -11.187, 15.117], [-8.847, -10.471, 14.484], [-6.563, -9.894, 15.035], [-13.186, -9.095, 13.929], [-11.645, -13.614, 14.99], [-9.274, -12.986, 15.143], [-7.001, -12.294, 15.046], [-13.396, -11.531, 14.999], [-9.886, -3.849, 14.366], [-7.669, -15.082, 15.175], [-14.012, -14.184, 14.886], [-11.541, -5.671, 17.089], [-9.215, -5.02, 16.842], [-6.928, -4.503, 17.179], [-13.35, -3.85, 16.971], [-11.975, -8.133, 17.148], [-9.752, -7.46, 17.166], [-7.485, -6.873, 17.124], [-13.856, -6.289, 17.142], [-12.419, -10.527, 17.05], [-10.115, -9.92, 17.024], [-7.839, -9.324, 17.107], [-14.222, -8.75, 17.075], [-12.917, -12.986, 17.051], [-10.625, -12.413, 17.165], [-8.35, -11.72, 17.046], [-6.038, -11.178, 17.104], [-11.048, -14.857, 16.981], [-8.798, -14.202, 17.18], [-6.522, -13.624, 17.086], [-12.843, -5.148, 19.176], [-10.56, -4.539, 19.176], [-8.278, -3.931, 19.176], [-5.995, -3.322, 19.176], [-13.3, -7.582, 19.176], [-11.017, -6.974, 19.176], [-8.734, -6.365, 19.176], [-6.451, -5.756, 19.176], [-13.756, -10.017, 19.176], [-11.474, -9.408, 19.176], [-9.191, -8.8, 19.176], [-6.908, -8.191, 19.176], [-14.213, -12.451, 19.176], [-11.93, -11.843, 19.176], [-9.647, -11.234, 19.176], [-7.364, -10.625, 19.176], [-12.387, -14.277, 19.176], [-10.104, -13.669, 19.176], [-7.821, -13.06, 19.176], [-10.104, -5.959, 21.232], [-7.821, -5.351, 21.232], [-14.213, -4.742, 21.232], [-11.93, -4.134, 21.232], [-10.56, -8.394, 21.232], [-8.278, -7.785, 21.232], [-5.995, -7.177, 21.232], [-12.387, -6.568, 21.232], [-11.017, -10.828, 21.232], [-8.734, -10.22, 21.232], [-6.451, -9.611, 21.232], [-12.843, -9.002, 21.232], [-11.474, -13.263, 21.232], [-9.191, -12.654, 21.232], [-6.908, -12.046, 21.232], [-13.3, -11.437, 21.232], [-9.647, -3.525, 21.232], [-7.364, -14.48, 21.232], [-13.756, -13.871, 21.232]]}, "structure_relaxed_by_DFT": {"cell_angstrom": [[-8.674, 0.0, 0.0], [0.0, -11.564, 0.0], [0.0, 0.0, 26.732]], "elements": ["Ge", "Ge", "Ge", "Ge", "Ni", "Ni", "Ni", "Ni", "Ni", "Ni", "Ni", "Ni", "Ge", "Ge", "Ge", "Ge", "Ge", "Ge", "Ge", "Ge", "Ni", "Ni", "Ni", "Ni", "Ni", "Ni", "Ni", "Ni", "Ge", "Ge", "Ge", "Ge", "Ge", "Ge", "Ge", "Ge", "Ni", "Ni", "Ni", "Ni", "Ni", "Ni", "Ni", "Ni", "Ge", "Ge", "Ge", "Ge", "Ge", "Ge", "Ge", "Ge", "Ni", "Ni", "Ni", "Ni", "Ni", "Ni", "Ni", "Ni", "Ge", "Ge", "Ge", "Ge", "Cu", "Cu", "Cu", "Cu", "Cu", "Cu", "Cu", "Cu", "Cu", "Cu", "Cu", "Cu", "Cu", "Cu", "Cu", "Cu", "Cu", "Cu", "Cu", "Cu", "Cu", "Cu", "Cu", "Cu", "Cu", "Cu", "Cu", "Cu", "Cu", "Cu", "Cu", "Cu", "Cu", "Cu", "Cu", "Cu", "Cu", "Cu", "Cu", "Cu", "Cu", "Cu", "Cu", "Cu", "Cu", "Cu", "Cu", "Cu", "Cu", "Cu", "Cu", "Cu", "Cu", "Cu", "Cu", "Cu", "Cu", "Cu", "Cu", "Cu", "Cu", "Cu", "Cu", "Cu", "Cu", "Cu", "Cu", "Cu", "Cu", "Cu", "Cu", "Cu", "Cu", "Cu", "Cu", "Cu"], "positions_angstrom": [[-2.735, -3.651, 5.501], [-2.735, -9.433, 5.501], [-7.071, -5.02, 5.5], [-7.071, -10.802, 5.5], [-4.778, -4.73, 5.89], [-4.778, -10.512, 5.89], [-0.441, -3.944, 5.889], [-0.441, -9.725, 5.889], [-6.066, -0.947, 6.836], [-6.066, -6.729, 6.836], [-1.729, -1.944, 6.836], [-1.729, -7.726, 6.836], [-8.047, -2.131, 6.747], [-8.047, -7.913, 6.747], [-3.71, -0.76, 6.747], [-3.71, -6.542, 6.747], [-5.585, -3.284, 7.448], [-5.585, -9.066, 7.448], [-1.247, -5.39, 7.448], [-1.247, -11.172, 7.448], [-7.528, -4.659, 7.849], [-7.528, -10.441, 7.849], [-3.192, -4.014, 7.849], [-3.192, -9.796, 7.849], [-0.14, -1.108, 8.862], [-0.14, -6.89, 8.862], [-4.478, -1.783, 8.862], [-4.478, -7.564, 8.862], [-2.131, -2.394, 9.092], [-2.131, -8.176, 9.092], [-6.468, -0.497, 9.092], [-6.468, -6.279, 9.092], [-8.241, -3.349, 9.621], [-8.238, -9.108, 9.575], [-3.905, -5.328, 9.592], [-3.902, -11.123, 9.553], [-1.525, -4.682, 9.81], [-1.537, -10.447, 9.792], [-5.874, -3.988, 9.825], [-5.857, -9.762, 9.769], [-2.865, -1.126, 10.876], [-2.821, -6.908, 10.902], [-7.188, -1.761, 10.918], [-7.19, -7.526, 10.916], [-4.837, -2.465, 11.253], [-4.814, -8.235, 11.194], [-0.508, -0.41, 11.202], [-0.468, -6.185, 11.222], [-2.317, -3.511, 11.831], [-2.315, -9.271, 11.87], [-6.625, -5.168, 11.883], [-6.663, -10.943, 11.746], [-4.301, -4.717, 11.896], [-4.317, -10.486, 11.816], [-8.62, -3.94, 11.985], [-8.653, -9.735, 11.855], [-5.634, -1.039, 12.915], [-5.459, -6.856, 12.925], [-1.351, -1.739, 12.88], [-1.118, -7.608, 12.915], [-7.691, -2.158, 13.188], [-7.411, -8.284, 13.131], [-3.335, -0.551, 13.09], [-3.089, -6.261, 13.117], [-10.283, -6.268, 14.993], [-8.105, -5.76, 13.97], [-14.503, -5.128, 14.854], [-12.169, -4.47, 14.841], [-10.96, -8.791, 14.872], [-8.662, -8.142, 15.112], [-6.319, -7.508, 15.101], [-12.69, -6.994, 15.116], [-11.03, -11.202, 15.063], [-8.864, -10.546, 14.386], [-6.603, -9.923, 14.951], [-13.207, -9.115, 13.893], [-11.656, -13.624, 14.947], [-9.289, -13.002, 15.102], [-7.01, -12.327, 15.022], [-13.42, -11.537, 14.966], [-9.891, -3.848, 14.338], [-7.651, -15.08, 15.123], [-14.004, -14.202, 14.825], [-11.548, -5.677, 17.041], [-9.227, -5.025, 16.812], [-6.935, -4.51, 17.113], [-13.357, -3.852, 16.941], [-11.975, -8.14, 17.086], [-9.753, -7.471, 17.105], [-7.489, -6.876, 17.061], [-13.86, -6.293, 17.079], [-12.418, -10.534, 17.007], [-10.113, -9.919, 16.952], [-7.836, -9.327, 17.054], [-14.22, -8.759, 17.005], [-12.917, -12.987, 17.0], [-10.626, -12.41, 17.11], [-8.355, -11.719, 16.994], [-6.044, -11.179, 17.051], [-11.049, -14.853, 16.932], [-8.793, -14.207, 17.122], [-6.517, -13.633, 17.039], [-12.842, -5.152, 19.114], [-10.56, -4.543, 19.114], [-8.277, -3.934, 19.114], [-5.994, -3.326, 19.114], [-13.299, -7.586, 19.114], [-11.016, -6.978, 19.114], [-8.734, -6.369, 19.114], [-6.451, -5.76, 19.114], [-13.756, -10.021, 19.114], [-11.473, -9.412, 19.114], [-9.19, -8.803, 19.114], [-6.907, -8.195, 19.114], [-14.212, -12.455, 19.114], [-11.929, -11.846, 19.114], [-9.647, -11.238, 19.114], [-7.364, -10.629, 19.114], [-12.386, -14.281, 19.114], [-10.103, -13.672, 19.114], [-7.82, -13.064, 19.114], [-10.103, -5.963, 21.17], [-7.82, -5.354, 21.17], [-14.212, -4.746, 21.17], [-11.93, -4.137, 21.17], [-10.56, -8.398, 21.17], [-8.277, -7.789, 21.17], [-5.994, -7.18, 21.17], [-12.386, -6.572, 21.17], [-11.016, -10.832, 21.17], [-8.734, -10.224, 21.17], [-6.451, -9.615, 21.17], [-12.843, -9.006, 21.17], [-11.473, -13.267, 21.17], [-9.19, -12.658, 21.17], [-6.907, -12.049, 21.17], [-13.299, -11.441, 21.17], [-9.647, -3.529, 21.17], [-7.364, -14.484, 21.17], [-13.756, -13.875, 21.17]]}, "run_times": ["search of a film's placings with PET-MAD (140 atoms): 152 s on 16 vCPUs (Intel Xeon).", "r²SCAN+rVV10 relaxation of a slab, 5 runs (64 to 140 atoms): 39 to 956 s each on 16 vCPUs (AMD EPYC)."]}